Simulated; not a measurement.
{"series": "Cu in place of Al at the grain boundaries of CoAl (CsCl type)", "what_changes": "the boundary", "about": "These values are gathered from the members' own records, and the series may have further members that aren't given here. A pair of members is compared in the methods that have both. The methods disagree on it if two put it in opposite orders, each by more than any stated margin, and it's otherwise too close to tell if one is within that margin. Signs are counted likewise. A percentage is null where the mean size is within the margin. Agreement between methods doesn't show that they're right.", "quantities": [{"quantity": "segregation energy, in eV: the guest's lowest form at the boundary less its lowest in the bulk, so negative where it's bound", "methods_and_checks": ["A guest is kept to its named sort of site, in the bulk too, though it may prefer another. In our tests on 6 cases in conducting compounds, twice the area moved the lowest segregation energy by 0.03 eV on average (3% of the mean size, and at most 0.05 eV), and the change in the work of separation by 0.02 eV on average (2% of the mean size, and at most 0.03 eV). Harder searches on other potentials found a form over 0.05 eV lower, in the bulk or at the boundary, in 1 of 20 random cases, and on the faces in 1 of 20. The wider cells were of NiAl, RuAl and TiN, the searches were in those, ZrN and TaN, and neither had a silicide or an antisite. Too few measurements could be compared to pass or fail our segregation energies in conducting compounds. Against the only one, a loosely measured free energy in NiAl, r²SCAN bound the guest too strongly, by 438% of the measured size."], "members": [{"member": "Σ3 (112)[1-10] symmetric tilt boundary"}, {"member": "Σ5 (310)[001] symmetric tilt boundary"}]}, {"quantity": "change in the ideal work of separation, in eV for each guest, when the boundary is parted into two free faces, with the guest in its lowest form on or just under either face", "methods_and_checks": ["A guest is kept to its named sort of site, in the bulk too, though it may prefer another. In our tests on 6 cases in conducting compounds, twice the area moved the lowest segregation energy by 0.03 eV on average (3% of the mean size, and at most 0.05 eV), and the change in the work of separation by 0.02 eV on average (2% of the mean size, and at most 0.03 eV). Harder searches on other potentials found a form over 0.05 eV lower, in the bulk or at the boundary, in 1 of 20 random cases, and on the faces in 1 of 20. The wider cells were of NiAl, RuAl and TiN, the searches were in those, ZrN and TaN, and neither had a silicide or an antisite. Too few measurements could be compared to pass or fail our changes to cohesion in conducting compounds. r²SCAN had the right sign for 0 of 2 guests that mechanical tests find to strengthen NiAl's boundaries, or for 2 of 2 with the guest left where the cut finds it. No other compound was checked."], "members": [{"member": "Σ3 (112)[1-10] symmetric tilt boundary"}, {"member": "Σ5 (310)[001] symmetric tilt boundary"}]}]}